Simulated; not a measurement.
{"formula": "RhPt2B", "space_group": "Pmmn", "property": "relaxed structure and formation energy", "method": {"name": "r²SCAN", "program": "our DFT code", "known_error": "On alloys and other crystals with few anions or none in our tests, it missed measured formation enthalpies by 0.05 eV per atom and volumes by 1.5% on average. Its competing phases and elements may have used any of our builds. Put on one zero, their energies agreed within 0.13 meV per atom in nine of ten, but about one magnetic run in fifty ended in another state."}, "notes": ["A learned potential took the relaxation's first steps, and DFT finished it. No distortion of lower symmetry was looked for, except any that an order of spins or orbitals brings, so the crystal may be unstable against one.", "The values with spin–orbit coupling rest on a further run, with no atom moved. All the others leave it out. In our tests on six compounds, our DFT code and VASP differed by 0.01 eV per atom on average in the coupling's effect on the formation energy.", "The hull is built from a list of measured and predicted phases of these elements, in the same method. Most of those were relaxed by a learned potential and then loosely by DFT, which in a few left the potential's cell as it was.", "In our tests the cohesive energies of 22 transition metals missed by 0.4 eV per atom on average, and a compound carries its elements' errors in proportion.", "The states at the Fermi level are averaged over about 0.1 eV.", "The formation energy is relative to fcc Rh, fcc Pt and α-rhombohedral B.", "Our list of phases has no other structure of this formula, so none was compared."], "values": {"formation_energy_eV_per_atom": -0.208, "energy_above_hull_meV_per_atom": 73, "cohesive_energy_eV_per_atom": 5.96, "band_gap_eV": 0.0, "states_at_fermi_level_per_eV_per_atom": 0.61, "unenhanced_sommerfeld_coefficient_mJ_per_K2_per_mol_of_atoms": 1.44, "density_g_per_cm3": 16.01, "volume_Å3_per_atom": 13.06, "magnetic_order": "none", "formation_energy_with_spin_orbit_eV_per_atom": -0.191, "band_gap_with_spin_orbit_eV": 0.0, "states_at_fermi_level_with_spin_orbit_per_eV_per_atom": 0.63, "dimensions_of_bonding": 3, "is_polar": false, "nearest_neighbours_Å": {"Rh–B": 2.09, "Pt–B": 2.17}, "neighbours": {"Rh": "2 B at 2.09 Å (84° apart), 8 Pt (2 at 2.78, 2 at 2.81 and 4 at 2.84 Å) and 2 Rh at 2.79 Å", "Pt": "2 B at 2.17 Å (80° apart), 4 Rh (1 at 2.78, 1 at 2.81 and 2 at 2.84 Å) and 5 Pt (2 at 2.79 and 3 at 2.84 Å)", "B": "2 Rh at 2.09 Å and 4 Pt at 2.17 Å [BRh₂Pt₄ trigonal prism]"}, "lowest_mixture_of_other_formulas": [{"formula": "RhPtB", "space_group": "Pnma", "share_of_atoms": 0.75, "formation_energy_eV_per_atom": -0.374, "structure_is_from": "our own calculations"}, {"formula": "Pt", "share_of_atoms": 0.25}], "energy_above_that_mixture_meV_per_atom": 73}, "structure": {"origin_choice": 2, "cell": {"a": 2.791, "b": 7.785, "c": 4.81}, "sites": [["Rh", "2a", 0.25, 0.25, 0.2368], ["Pt", "4e", 0.25, 0.0676, 0.7328], ["B", "2b", 0.25, 0.75, 0.086]], "relaxed_in": "r²SCAN", "before_relaxation": {"source": "a calculated one from the Alexandria database", "space_group": "Pmmn", "origin_choice": 2, "cell": {"a": 2.813, "b": 7.85, "c": 4.847}, "sites": [["Rh", "2a", 0.25, 0.25, 0.2388], ["Pt", "4e", 0.25, 0.0671, 0.7344], ["B", "2b", 0.25, 0.75, 0.0835]]}}, "notes_on_the_results": {"notes": ["No lower state came from starting with parallel or opposed spins."]}, "run_times": {"relaxation_and_ground_state": ["The learned potential PET-MAD, first guess at the structure, which DFT may not use (8 atoms): 13 s on 4 vCPUs (AMD EPYC).", "Our DFT code, r²SCAN single point, 8 runs (8 atoms): from 8 s (324 k-points, light settings) to 18 s (324 k-points, spin-polarised, light settings) on 4 vCPUs, summing to 95 s.", "Our DFT code, r²SCAN single point, 4 runs (16 atoms, spin-polarised, light settings): from 10 s (162 k-points) to 18 s (180 k-points) on 16 vCPUs (AMD EPYC), summing to 55 s.", "Our DFT code, r²SCAN relaxation, 2 runs (8 atoms): 9 s (352 k-points, 6 steps) and 12 s (840 k-points, 4 steps) on 16 vCPUs (AMD EPYC).", "Our DFT code, r²SCAN single point with band energies (8 atoms, 432 k-points, bands at 336 k-points): 7 s on 16 vCPUs (AMD EPYC).", "Our DFT code, r²SCAN single point with density of states (8 atoms, 216 k-points, 1,728-point k-mesh for the density of states): 9 s on 16 vCPUs (AMD EPYC).", "Our DFT code, r²SCAN+SOC single point with density of states (8 atoms, 216 k-points, 1,728-point k-mesh for the density of states): 27 s on 16 vCPUs (AMD EPYC).", "Together these used 39 vCPU-minutes."]}}